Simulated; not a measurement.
{"formula": "CaAcAsH2", "space_group": "Cmcm", "property": "band gap", "method": {"name": "HSE06, without phonons or spin–orbit coupling, but for the values that name the coupling", "program": "dft", "known_error": "In our tests on 27 semiconductors to which it gave under 1 eV, HSE06 missed the measured gap by 0.2 eV on average."}, "notes": ["HSE06's band edges were sought on its k-mesh, at points where the ground state's bands lie at or near their edges, and where its own levels pointed to a narrower gap. So a place that symmetry doesn't fix is usually taken from those bands, and is only rough.", "The change that spin–orbit coupling makes to the gap is from HSE06 made self-consistent with it.", "Coordinates of k are in the reciprocal axes of the conventional cell."], "values": {"band_gap_eV": 0.93, "gap_type": "indirect", "valence_top_at": "zone-boundary point k = (0, 1, 0)", "conduction_bottom_at": "near k = (0.43, 1, 0)", "least_direct_gap_eV": 1.27, "least_direct_gap_at": "zone-boundary point k = (0, 1, 0)", "band_gap_with_spin_orbit_eV": 0.93, "least_direct_gap_with_spin_orbit_eV": 1.26}, "structure": {"cell": {"a": 4.202, "b": 12.181, "c": 7.647}, "sites": [["Ca", "4a", 0, 0, 0], ["Ac", "4c", 0, 0.2683, 0.25], ["As", "4c", 0, 0.5643, 0.25], ["H", "8f", 0, 0.1839, 0.5686]], "relaxed_in": "r²SCAN", "starting_structure": "a calculated one from the Alexandria database"}, "ground_state": {"method": "r²SCAN", "program": "dft", "energy_above_hull_meV_per_atom": 15, "band_gap_eV": 0.73, "band_gap_with_spin_orbit_eV": 0.72, "magnetic_order": "none"}, "run_times": {"this_property": ["HSE06 single point with band energies, 2 runs (10 atoms, bands at 1 k-point): 10 s (32 k-points) and 12 s (96 k-points) on 16 vCPUs (AMD EPYC).", "HSE06+SOC single point with band energies (10 atoms, 32 k-points, bands at 1 k-point): 5.0 min on 32 vCPUs (Intel Xeon).", "Together these used 2.8 vCPU-hours."]}}